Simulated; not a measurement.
{"formula": "In4Te3", "space_group": "Pnnm", "property": "Bader charges", "method": {"name": "r²SCAN+rVV10, with Bader's analysis of the density", "program": "our DFT code", "known_error": "In our tests on over 100 crystals, our DFT code's and VASP's mean charges of an element differed by 0.01 e in the median, and by about 0.3 e at most, in perchlorates, where our DFT code's match a calculation with all the electrons."}, "notes": ["Sites are numbered by element in the order of the structure's list, and are given only where an element's atoms differ by 0.05 e or more.", "A Bader charge is not an oxidation state: in a salt it's usually smaller, and in an alloy it also counts how the atoms share the space.", "Our own script averages the atoms' charges, and gives any maximum of the density on a bond between two like atoms of a non-metal or metalloid to those atoms.", "The values leave out spin–orbit coupling.", "The remaining notes are on the crystal's structure and ground state.", "The ground state's band edges weren't searched for again with spin–orbit coupling, so its gap with that may be too wide. The ground state's two gaps alone don't show whether spin–orbit coupling has inverted the bands."], "caution": "The crystal's structure or ground state is in some doubt; see the notes after the results.", "structure": {"cell": {"a": 12.839, "b": 15.715, "c": 4.454}, "sites": [["In", "4g", 0.0257, 0.1852, 0], ["In", "4g", 0.1064, 0.4293, 0], ["In", "4g", 0.1455, 0.0376, 0], ["In", "4g", 0.1554, 0.7145, 0], ["Te", "4g", 0.3525, 0.4241, 0], ["Te", "4g", 0.3598, 0.0961, 0], ["Te", "4g", 0.3628, 0.7759, 0]], "relaxed_in": "r²SCAN+rVV10", "starting_structure": "a measured one from the Crystallography Open Database"}, "values": {"mean_charges_e": {"In": 0.53, "Te": -0.71}, "charges_of_unlike_sites_e": {"In1": 0.43, "In2": 0.51, "In3": 0.59, "In4": 0.59}, "mean_basin_volumes_Å3": {"In": 26.1, "Te": 40.1}}, "ground_state": {"method": "r²SCAN+rVV10", "program": "our DFT code", "energy_above_hull_meV_per_atom": 0, "magnetic_order": "none"}, "notes_on_the_results": {"notes": ["The remaining notes are on the crystal's structure and ground state.", "In r²SCAN+rVV10, a gap as narrow as this crystal's is often half the real one, or less."]}, "run_times": {"this_property": ["Our DFT code, r²SCAN+rVV10 single point with Bader charges (28 atoms, 60 k-points): 28 s on 16 vCPUs (AMD EPYC)."]}}